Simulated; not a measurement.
{"formula": "Ca2LaMg3", "space_group": "P4/mmm", "property": "magnetic ground state among collinear orders", "method": {"name": "r²SCAN", "program": "dft", "known_error": "On metals with no moment on V to Ni or in an f shell in our tests, it told rightly whether a magnet has a net moment or is an antiferromagnet in 4 of 7, gave moments to 7 of 18 that have no magnetic order, and made weak magnets' moments several times too large. Its competing phases and elements may have used any of our builds. Put on one zero, their energies agreed within 0.13 meV per atom in nine of ten, but about one magnetic run in fifty ended in another state."}, "notes": ["The moments are spins alone, and a site's is that within a sphere whose radius is about 0.4 of its atom's shortest bond.", "r²SCAN can give a metal moments that are too large, or that the real one lacks, and can choose the wrong order."], "caution": "Some of these results are doubtful; see the notes after them.", "structure": {"cell": {"a": 3.916, "c": 12.335}, "sites": [["Ca", "2g", 0, 0, 0.3348], ["La", "1a", 0, 0, 0], ["Mg", "1d", 0.5, 0.5, 0.5], ["Mg", "2h", 0.5, 0.5, 0.1707]], "relaxed_in": "r²SCAN", "starting_structure": "a calculated one from the Alexandria database"}, "values": {"magnetic_order": "antiferromagnetic", "kind_of_order_is_decided_in_this_method": false, "net_moment_μB_per_formula_unit": 0.0, "site_moments_μB": {"La": [0.17, -0.17]}}, "ground_state": {"method": "r²SCAN", "program": "dft", "energy_above_hull_meV_per_atom": 21}, "notes_on_the_results": {"notes": ["By their coarse meshes of k-points, the list's energies can be several meV off.", "The magnetic order is undecided, since the lowest states are too close to rank with confidence. One of them has a net moment of 0.3 μB per formula unit, and the values are for another. Spins are parallel out to 11.75 Å, and opposed in all of the La–La pairs at 12.34 Å and in none at 12.38 Å. The spins form alternating (001) layers, 12.3 Å apart.", "This is the lowest state found from nine collinear starts. The list's distances and energies, per La, are from rougher runs with fewer k-points, on the structure relaxed from parallel spins. With the full k-points, and relaxed only where that promised a gain, this state lies 1.0 meV per La below parallel spins. Relaxing this order promised next to no gain, so its structure is the one to which the parallel start relaxed. The order that is lowest in the list ends 0.4 meV per La above this one. The list leaves out the state without moments, which lies at +25."]}}